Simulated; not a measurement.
{"formula": "Sr4IrSn8", "space_group": "Pmm2", "property": "Bader charges", "method": {"name": "r²SCAN, with Bader's analysis of the density", "program": "our DFT code", "known_error": "In our tests on over 100 crystals, our DFT code's and VASP's mean charges of an element differed by 0.01 e in the median, and by about 0.3 e at most, in perchlorates, where our DFT code's match a calculation with all the electrons."}, "notes": ["Sites are numbered by element in the order of the structure's list, and are given only where an element's atoms differ by 0.05 e or more.", "A Bader charge is not an oxidation state: in a salt it's usually smaller, and in an alloy it also counts how the atoms share the space.", "Our own script averages the atoms' charges, and gives any maximum of the density on a bond between two like atoms of a non-metal or metalloid to those atoms.", "Electrons between the atoms, as in an electride, count as an atom's unless the density has a maximum there.", "The values leave out spin–orbit coupling."], "structure": {"cell": {"a": 4.767, "b": 4.784, "c": 17.112}, "sites": [["Sr", "1a", 0, 0, 0], ["Sr", "1b", 0, 0.5, 0.1726], ["Sr", "1c", 0.5, 0, 0.4807], ["Sr", "1d", 0.5, 0.5, 0.7032], ["Ir", "1a", 0, 0, 0.7967], ["Sn", "1a", 0, 0, 0.3233], ["Sn", "1a", 0, 0, 0.6435], ["Sn", "1b", 0, 0.5, 0.5412], ["Sn", "1b", 0, 0.5, 0.8577], ["Sn", "1c", 0.5, 0, 0.2033], ["Sn", "1c", 0.5, 0, 0.8625], ["Sn", "1d", 0.5, 0.5, 0.3217], ["Sn", "1d", 0.5, 0.5, 0.9861]], "relaxed_in": "r²SCAN", "starting_structure": "a calculated one from the Alexandria database"}, "values": {"mean_charges_e": {"Sr": 1.34, "Ir": -1.46, "Sn": -0.49}, "charges_of_unlike_sites_e": {"Sr1": 1.27, "Sr2": 1.27, "Sr3": 1.39, "Sr4": 1.41, "Sn1": -0.43, "Sn2": -0.58, "Sn3": -0.89, "Sn4": 0.14, "Sn5": -0.8, "Sn6": 0.12, "Sn7": -0.44, "Sn8": -1.02}, "mean_basin_volumes_Å3": {"Sr": 21.3, "Ir": 27.8, "Sn": 34.6}}, "ground_state": {"method": "r²SCAN", "program": "our DFT code", "energy_above_hull_meV_per_atom": 128, "magnetic_order": "none"}, "run_times": {"this_property": ["Our DFT code, r²SCAN single point with Bader charges (13 atoms, 224 k-points): 43 s on 16 vCPUs (Intel Xeon)."]}}